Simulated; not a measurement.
{"formula": "Sc2Pd4Zn3", "space_group": "C2/m", "property": "orbital make-up of the electronic states", "method": {"name": "r²SCAN, with Löwdin's projections of the states", "program": "our DFT code", "known_error": "In our tests on 61 crystals, our DFT code and VASP agreed within 0.05 eV on a centre and 1 point on a share nine times in ten, but another choice of orbitals often changes a share by 10 to 60% of itself, and typically moves a centre by 0.1 eV, or by 0.3 for an early metal's d and 0.7 for a metal's p."}, "notes": ["Our DFT code projects the states on free atoms' orbitals, made orthogonal by Löwdin's method, and our own script averages over energy, so counts and shares are approximate.", "A shell's centre is the mean energy of the middle 80% of its filled states, over all its element's atoms, and its marks are the means around their 10% and 90% points. Its count includes its share of the bonds, so a formally empty shell has one too.", "In our tests against measurement (in arXiv:1505.05245 and arXiv:2007.11150), r²SCAN put the d states of Zn and Cd 1.6 to 3.2 eV too high.", "Energies are from the Fermi level, and states are counted down to −12 eV, or −17 for Sc 3d and Zn 3d. A shell may have gaps between its marks, so its centre is a mean and needn't be a level. Weight in a distant band can pull a mark far out, and the centre too.", "Densities of states are of both spins, and are converged to about 5%, except beside narrow peaks and in dips. Those at the Fermi level are averaged over about 0.1 eV, so beside a steep edge they take in its tail.", "The d shell of Sc is wide enough to take in part of the neighbours' states, so its weight in the filled states and at the Fermi level can be too high."], "caution": "Some of these results are doubtful; see the notes after them.", "values": {"filled_shells": {"Sc 3d": {"electrons_per_atom": 1.9, "centre_eV": -2.55, "lower_mark_eV": -5.6, "upper_mark_eV": -0.3}, "Pd 4d": {"electrons_per_atom": 9.4, "centre_eV": -3.45, "lower_mark_eV": -4.9, "upper_mark_eV": -2.2}, "Zn 3d": {"electrons_per_atom": 10.0, "centre_eV": -7.45, "lower_mark_eV": -7.8, "upper_mark_eV": -7.0}}, "states_at_the_fermi_level_per_eV_per_atom": 0.35, "mean_states_per_eV_per_atom_in_ranges_from_the_fermi_level": {"−1.5 to 0 eV": 0.39, "−0.3 to 0 eV": 0.33, "0 to 0.3 eV": 0.34, "0 to 1.5 eV": 0.46}, "shares_at_the_fermi_level_percent": {"Sc 3d": 42, "Pd 4d": 14, "Zn 3d": 1, "the rest": 44}, "states_at_the_fermi_level_per_eV_per_atom_of_its_element": {"Sc 3d": 0.66, "Pd 4d": 0.11, "Zn 3d": 0.006}}, "structure": {"cell": {"a": 8.432, "b": 4.074, "c": 8.337, "beta": 103.23}, "sites": [["Sc", "4i", 0.3197, 0, 0.7773], ["Pd", "4i", 0.0225, 0, 0.3378], ["Pd", "4i", 0.3424, 0, 0.1108], ["Zn", "2a", 0, 0, 0], ["Zn", "4i", 0.3481, 0, 0.441]], "relaxed_in": "r²SCAN", "starting_structure": "a calculated one from the Alexandria database"}, "ground_state": {"method": "r²SCAN", "program": "our DFT code", "energy_above_hull_meV_per_atom": 7, "magnetic_order": "none"}, "notes_on_the_results": {"notes": ["Within 1.5 eV of the Fermi level the density of states, per eV and atom and averaged over about 0.1 eV, is highest (0.72) at +1.15 eV. Within 1.5 eV of the Fermi level it is lowest (0.26) at +0.55 eV.", "The rest of the states lies in shells that aren't named, such as most elements' outer s, or in no orbital, as between the atoms. At the Fermi level it is so large that the named shells are a poor description. Most metals' empty p shells aren't projected on, so their neighbours' counts and shares take in part of that weight."]}, "run_times": {"this_property": ["Our DFT code, r²SCAN single point with density of states (9 atoms, 500 k-points, 2,592-point k-mesh for the density of states): 40 s on 16 vCPUs (AMD EPYC)."]}}